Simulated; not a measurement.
{"film": "hydrogenated amorphous silicon carbide (SiC:H) with 42% H", "guest": "Sr", "charge": "0", "method": "Plane-wave PAW DFT in our DFT code, at Γ, in fixed periodic cells with one added atom of the guest. Many starts were proposed by a learned potential, and r²SCAN found every structure here, with a cutoff of 330 eV, coarse grids and a held total spin. Energies are single points at those structures, with a free spin and the program's search for lower electronic states, in r²SCAN, r²SCAN+rVV10 and PBEsol at 570 eV, and in HSE06 and DD-PBE0 at 510 eV. (The cutoffs are smooth, and the program's warnings quote their upper ends, 10% higher.) Another method may prefer another site, spin or path than r²SCAN's. DD-PBE0 is PBE0 with 1/ε∞ of exact exchange, here 0.24. A full shell with a wide gap was tested for a magnetic state only in r²SCAN. There is no spin–orbit coupling, and no thermal or zero-point term. A cell's highest filled and lowest empty Kohn–Sham levels are given where they lie at the guest, shifted for its images, which can put them outside the gap.", "cells": "The film is modelled by 5 periodic cells, with no surface, which were chosen from 12 for a low energy and a wide gap. Each was built from chosen groups, with no dangling bond, by Wooten, Winer and Weaire's bond switching on our own rough springs, at a chosen 1.95 g/cm³, so its chemistry is assumed, and a deposited film has more defects. The learned potential PET-MAD-S 1.6 then relaxed each, with or without a brief anneal, and kept whichever of 70 or more local disturbances lowered it, and r²SCAN+rVV10 relaxed it to zero stress. This record uses 3 of them.", "check_against_measurements": "This film and charge haven't been checked. In the method's main check, which it missed, singly charged ions' barriers in SiO₂ and As₂Se₃ were about a quarter too low. Six looser comparisons were from 56% too low to 31% too high, and four disputed or doubtful measurements were missed by factors of 2 to 9.", "known_errors": "Cells' barriers scatter by a median 21% of their mean. A missed chain leaves a barrier too high, and a missed site too low. Searched twice as hard from another seed, 11 barriers under 2.8 eV moved by a mean of 7% (37% at worst). Higher ones are usually too high: 11 moved by a mean of 12% (39% at worst), mostly downwards. The RPA, at r²SCAN's structures, differed from 113 full shells' barriers by a mean of 4%, and VASP's r²SCAN from 14 barriers by 1%. In cells four times as large, 9 barriers at charge +1 moved by a mean of 1.4%, and 3 other saddles weren't found again. Real films have rarer and deeper traps, and other defects, than a few small cells do.", "film_alone": {"atoms_in_a_cell": {"Si": 40, "C": 44, "H": 60}, "density_g_per_cm3": 1.98, "r²SCAN_permittivity_at_Γ_as_a_median_of_three_cells": {"static": 5.76, "optical": 4.25}, "gap_at_Γ_eV": {"r²SCAN": 3.09, "r²SCAN+rVV10": 3.06, "PBEsol": 2.67, "HSE06": 3.7, "DD-PBE0": 4.37}}, "definitions": "A cell's barrier is the highest top on the lowest chain of hops found that takes the guest from its lowest site to a site at least 10 Å away, and counts from the lowest site. The search, in r²SCAN, pulled the guest from the low sites in many directions, ran elastic bands between some of them, converged the saddles that mattered, and relaxed to both sides of each. The other methods were run only at the first site and r²SCAN's one or two highest tops, so they can miss their own highest. It's that atom's own barrier, with no field and no other defect. The charge is the whole cell's, and the barrier has no correction for its images. The film's strain energy is that of its atoms as they stand, with the guest taken away, over the untouched film. Its lasting change compares the last site with the first, each emptied and relaxed. Two of the film's atoms count as bonded up to 0.33 Å over their covalent radii's sum, unless both are Si, Ge, B or P and they share two or more N, O or C neighbours. A bond is listed as broken or made only if their distance also changes by over 0.5 Å, and a metal's contacts with metals, Si or Ge aren't listed.", "this_charge's_mean_energy_over_the_stablest_at_mid-gap_eV": {"r²SCAN": 0.0, "HSE06": 0.0}, "mean_barrier_eV": {"r²SCAN": 2.78, "r²SCAN+rVV10": 2.76, "PBEsol": 2.62, "HSE06": 2.91, "DD-PBE0": 2.92}, "methods_spread_percent_of_r²SCAN's": 11, "methods_agree_on_the_cells'_order": false, "rates": {"about": "log₁₀ of the rate a second of such a move, from each method's mean barrier, with an assumed prefactor of 10¹³ a second, no field, and the film and the charge unchanged. An error of 0.2 eV is 1.5 powers of ten at 400 °C.", "100 °C": {"r²SCAN": -24.5, "r²SCAN+rVV10": -24.3, "PBEsol": -22.4, "HSE06": -26.3, "DD-PBE0": -26.4, "r²SCAN's_slowest_and_fastest_cells": [-34.6, -18.5]}, "400 °C": {"r²SCAN": -7.8, "r²SCAN+rVV10": -7.7, "PBEsol": -6.6, "HSE06": -8.8, "DD-PBE0": -8.9, "r²SCAN's_slowest_and_fastest_cells": [-13.4, -4.4]}}, "by_cell": {"cell 1": {"search": "8 paths that a learned potential proposed, 308 pulls (77 of them drawing together atoms of the film that had lost a bond) and 14 bands met 142 sites and 46 converged saddles, in 18,254 force calls, of which the last 7,294 gained little or nothing.", "barrier_eV": {"r²SCAN": 3.52, "r²SCAN+rVV10": 3.48, "PBEsol": 3.2, "HSE06": 3.6, "DD-PBE0": 3.61}, "r²SCAN": {"lowest_site": {"film's_bonds_changed": {"broken": {"Si–C": 2}, "made": {"Si–Si": 1}}, "neighbours_Å": "C 2.52, H 2.57, H 2.63, C 2.66, H 2.69, H 2.76", "cell's_moment_μB": 0, "highest_filled_level": {"over_the_film's_valence_edge_eV": 0.44, "share_on_the_guest": 0.07}, "film's_strain_energy_eV": 3.55, "atoms_within_3.6_Å_of_the_guest_xyz": "C 1.65 1.64 0.97; H -0.32 -2.53 0.36; H -2.46 0.88 -0.33; C 0.37 -0.96 2.46; H 0.54 -0.12 -2.63; H 0.63 2.03 -1.76; H 1.46 -0.92 2.34; H 1.82 2.32 0.12; H 2.65 0.67 -1.17; H 2.97 -0.67 0.38; Si -0.02 -2.62 1.88; H -1.49 1.84 2.21; H -1.78 -1.01 -2.53; H -2.29 0.28 2.42; Si 3.14 0.62 1.16; H 2.26 -2.73 -0.36; C -1.74 1.07 2.95"}, "highest_top": {"distance_from_the_lowest_site_Å": 2.8, "film's_bonds_changed_since_then": "none", "neighbours_Å": "H 2.20, H 2.30, H 2.47, H 2.53, H 2.56, H 2.75, H 2.76", "cell's_moment_μB": 0, "lowest_empty_level": {"over_the_film's_valence_edge_eV": 2.81, "share_on_the_guest": 0.23}, "film's_strain_energy_eV": 4.79, "atoms_within_3.6_Å_of_the_guest_xyz": "H 1.82 -1.19 -0.30; H 1.87 1.19 0.61; H -1.86 1.59 -0.35; H -0.90 -2.36 0.18; H -1.47 -0.16 2.09; H -0.28 2.69 0.46; H -1.61 -0.86 -2.07; Si -2.56 -0.51 1.11; C -1.96 -2.05 0.19; C 0.19 2.83 -0.51; C -2.72 0.99 -0.04; H -0.49 2.53 -1.31; Si 1.93 2.13 -0.58; H 0.71 -0.21 -3.04; Si 2.93 -0.51 -1.10; C 2.42 1.05 -2.00; Si -2.64 -1.85 -1.57"}, "hops": [{"top_eV": 3.52, "neighbours_at_the_top_Å": "H 2.20, H 2.30, H 2.47, H 2.53, H 2.56, H 2.75, H 2.76", "next_site_eV": 3.15, "neighbours_there_Å": "H 2.28, H 2.29, H 2.35, H 2.53, H 2.57, H 2.63, H 2.77, C 2.83", "guest_moves_Å": 4.0, "film's_largest_move_Å": 0.9}, {"top_eV": 3.48, "neighbours_at_the_top_Å": "H 2.21, H 2.28, H 2.32, H 2.44, H 2.58, H 2.72, C 3.00", "next_site_eV": 2.18, "neighbours_there_Å": "H 2.29, H 2.36, H 2.41, H 2.48, H 2.51, H 2.65, H 2.72, C 2.87, C 3.10", "guest_moves_Å": 2.3, "film's_largest_move_Å": 1.3}, {"top_eV": 3.11, "top_is": "the highest point of a pull or a band, as no saddle converged", "neighbours_at_the_top_Å": "H 2.29, H 2.33, H 2.35, H 2.51, H 2.56, H 2.64, H 2.65, C 2.92, Si 3.07", "next_site_eV": 2.22, "neighbours_there_Å": "H 2.32, H 2.37, H 2.37, H 2.48, H 2.58, H 2.61, H 2.68, C 2.83, Si 3.15", "guest_moves_Å": 2.4, "film's_largest_move_Å": 2.2, "lesser_sites_passed": 3}, {"top_eV": 2.73, "neighbours_at_the_top_Å": "H 2.22, H 2.23, H 2.43, H 2.45, H 2.56, H 2.67", "next_site_eV": 0.62, "neighbours_there_Å": "H 2.40, H 2.46, H 2.47, H 2.60, H 2.68, C 2.69, H 2.72", "guest_moves_Å": 4.0, "film's_largest_move_Å": 0.9, "lesser_sites_passed": 1}, {"top_eV": 3.47, "neighbours_at_the_top_Å": "H 2.11, H 2.31, H 2.35, H 2.60, C 2.66, H 2.73, Si 2.90", "next_site_eV": 1.74, "neighbours_there_Å": "H 2.35, H 2.54, H 2.55, H 2.69, C 2.72, C 2.81", "guest_moves_Å": 6.5, "film's_largest_move_Å": 0.3}, {"top_eV": 3.3, "neighbours_at_the_top_Å": "H 2.14, H 2.33, H 2.37, H 2.44, H 2.64, H 2.77, H 2.79, H 2.84", "next_site_eV": 3.12, "neighbours_there_Å": "H 2.19, H 2.32, H 2.36, H 2.45, H 2.45, H 2.72, H 2.74, C 3.15", "guest_moves_Å": 4.1, "film's_largest_move_Å": 1.1}], "film's_bonds_changed_at_the_end": {"broken": {"Si–C": 2}, "made": {"Si–C": 2}}, "lasting_change_in_the_film_eV": 1.19}}, "cell 2": {"search": "9 paths that a learned potential proposed, 292 pulls (64 of them drawing together atoms of the film that had lost a bond) and 10 bands met 129 sites and 55 converged saddles, in 14,357 force calls, of which the last 3,912 gained little or nothing.", "barrier_eV": {"r²SCAN": 2.33, "r²SCAN+rVV10": 2.32, "PBEsol": 2.36, "HSE06": 2.66, "DD-PBE0": 2.67}, "r²SCAN": {"lowest_site": {"film's_bonds_changed": {"broken": {"Si–C": 3}, "made": {"Si–C": 1}}, "neighbours_Å": "C 2.47, H 2.48, H 2.54, H 2.65, H 2.68, C 2.73, H 2.82, H 2.86", "cell's_moment_μB": 0, "film's_strain_energy_eV": 3.51, "atoms_within_3.6_Å_of_the_guest_xyz": "C -0.46 2.08 1.25; H -1.31 2.03 0.56; H 0.29 -2.22 1.20; H -1.39 0.44 -2.22; H -1.64 -2.11 -0.25; C -2.71 0.20 0.25; H 2.41 1.46 -0.20; H -0.79 2.15 -1.71; H 1.37 -1.13 -2.36; Si -2.71 -1.19 -0.85; C -1.81 -0.54 -2.47; H -0.97 -1.20 -2.74; H 2.17 -2.14 -1.14; H 2.47 -1.02 2.08; H -0.46 -0.30 3.35; H 1.66 0.71 -2.96; C 0.97 -3.02 1.52; C 2.27 -1.73 -2.15"}, "highest_top": {"distance_from_the_lowest_site_Å": 0.4, "film's_bonds_changed_since_then": {"broken": {"Si–C": 2}, "made": {"Si–Si": 1}}, "neighbours_Å": "C 2.50, H 2.54, H 2.56, H 2.64, H 2.72, H 2.79, H 2.85, C 3.05", "cell's_moment_μB": 0, "film's_strain_energy_eV": 5.77, "atoms_within_3.6_Å_of_the_guest_xyz": "C -0.68 1.85 1.54; H 2.20 1.26 0.14; H -1.08 1.87 -1.38; H -1.55 1.87 0.89; H 0.13 -2.34 1.22; H -1.82 -2.01 -0.16; H -1.51 0.25 -2.34; H 0.99 -1.41 -2.27; C -3.03 0.29 0.21; H 1.32 0.49 -2.71; H 1.85 -2.36 -1.03; Si -2.91 -1.22 -0.87; H 0.92 3.15 -0.19; C -2.05 -0.69 -2.49; H 2.22 -1.16 2.15; H -1.31 -1.45 -2.77; H 1.03 2.19 -2.40; C 1.90 -1.98 -2.06; C 1.81 1.45 -2.53; Si 0.33 3.30 1.17; Si 3.04 1.49 -1.11; Si -2.44 2.42 -1.05"}, "hops": [{"top_eV": 2.18, "neighbours_at_the_top_Å": "C 2.48, H 2.59, H 2.64, H 2.65, H 2.65, H 2.80, C 2.95", "next_site_eV": 0.91, "neighbours_there_Å": "H 2.34, C 2.54, H 2.59, H 2.75, H 2.75, H 2.76, H 2.81", "guest_moves_Å": 0.7, "film's_largest_move_Å": 1.3}, {"top_eV": 2.33, "neighbours_at_the_top_Å": "C 2.50, H 2.54, H 2.56, H 2.64, H 2.72, H 2.79, H 2.85, C 3.05", "next_site_eV": 0.2, "neighbours_there_Å": "H 2.38, C 2.51, H 2.52, H 2.55, H 2.69, H 2.70", "guest_moves_Å": 0.2, "film's_largest_move_Å": 1.2}, {"top_eV": 1.76, "neighbours_at_the_top_Å": "H 2.40, H 2.44, H 2.47, H 2.51, H 2.52, H 2.55, H 2.56, H 2.61", "next_site_eV": 1.21, "neighbours_there_Å": "H 2.23, H 2.26, H 2.32, H 2.48, H 2.59, H 2.71, H 2.71, H 2.72, H 2.81", "guest_moves_Å": 4.8, "film's_largest_move_Å": 1.7}, {"top_eV": 1.84, "neighbours_at_the_top_Å": "H 2.15, H 2.17, H 2.43, H 2.45, H 2.50, H 2.53, H 2.60", "next_site_eV": 0.67, "neighbours_there_Å": "H 2.30, H 2.38, H 2.47, H 2.48, H 2.58, H 2.67, H 2.73, H 2.80, C 2.83", "guest_moves_Å": 3.4, "film's_largest_move_Å": 0.5}, {"top_eV": 1.95, "neighbours_at_the_top_Å": "H 2.10, H 2.22, H 2.39, C 2.46, H 2.60, H 2.64, Si 2.75, H 2.77", "next_site_eV": 0.53, "neighbours_there_Å": "H 2.33, H 2.42, H 2.43, H 2.46, H 2.49, H 2.53, C 2.58", "guest_moves_Å": 4.4, "film's_largest_move_Å": 1.8, "lesser_sites_passed": 1}], "film's_bonds_changed_at_the_end": {"broken": {"Si–Si": 1, "Si–C": 3}, "made": {"Si–C": 3, "Si–Si": 1}}, "lasting_change_in_the_film_eV": -1.0}}, "cell 3": {"search": "5 paths that a learned potential proposed, 226 pulls (12 of them drawing together atoms of the film that had lost a bond) and 5 bands met 103 sites and 34 converged saddles, in 10,457 force calls, of which the last 3,718 gained little or nothing.", "barrier_eV": {"r²SCAN": 2.49, "r²SCAN+rVV10": 2.49, "PBEsol": 2.3, "HSE06": 2.48, "DD-PBE0": 2.48}, "r²SCAN": {"lowest_site": {"film's_bonds_changed": {"broken": {"Si–C": 2, "C–H": 1}, "made": {"Si–C": 1, "Si–H": 1}}, "neighbours_Å": "H 2.51, H 2.54, H 2.57, H 2.59, C 2.59, H 2.67, H 2.74, H 2.85", "cell's_moment_μB": 0, "film's_strain_energy_eV": 3.07, "atoms_within_3.6_Å_of_the_guest_xyz": "H 1.63 -1.50 -1.19; H -1.38 1.37 1.63; H -2.15 0.19 -1.39; H -0.47 -0.99 -2.34; C 0.55 2.24 -1.18; H 1.52 1.46 1.63; H -2.36 1.39 0.15; C -1.77 2.02 0.83; H 1.54 -1.08 2.13; H 1.60 2.41 -0.92; H 0.36 0.21 3.10; C 1.52 -2.58 -1.05; Si -0.55 3.17 -0.03; H 2.97 -0.87 1.09; Si -1.93 -0.68 -2.61; C 2.41 -1.59 1.71; Si 0.97 1.58 3.05"}, "highest_top": {"distance_from_the_lowest_site_Å": 9.8, "film's_bonds_changed_since_then": "none", "neighbours_Å": "H 2.23, H 2.34, H 2.41, H 2.63, H 2.86", "cell's_moment_μB": 0, "film's_strain_energy_eV": 3.8, "atoms_within_3.6_Å_of_the_guest_xyz": "H 1.38 -1.72 -0.31; H -1.10 1.45 -1.47; H -0.25 0.42 2.36; H 1.19 -0.68 2.24; C -1.53 2.09 -0.69; C 0.83 0.31 2.55; H -2.31 1.55 -0.15; H -2.18 -1.79 -0.45; H 0.13 -0.19 -2.97; H 1.75 0.32 -2.41; Si 1.21 -2.18 -1.75; C 1.16 -0.53 -2.78; H 2.59 1.38 0.86; H -2.06 1.40 1.89; H 1.75 2.43 -1.04; H 3.11 -0.37 -0.55; Si -0.21 3.36 0.05; Si 1.89 1.85 2.11; H 1.33 -2.41 2.12; C 0.96 3.12 -1.35; H -1.02 -2.25 -2.57; H 0.50 2.72 -2.26"}, "hops": [{"top_eV": 0.68, "neighbours_at_the_top_Å": "H 2.29, H 2.29, C 2.45, H 2.85", "next_site_eV": 0.46, "neighbours_there_Å": "H 2.45, H 2.45, C 2.46, H 2.49, H 2.70, H 2.78, H 2.81", "guest_moves_Å": 2.2, "film's_largest_move_Å": 1.2}, {"top_eV": 2.31, "neighbours_at_the_top_Å": "H 2.14, H 2.40, H 2.40, H 2.40, H 2.48, H 2.71", "next_site_eV": 1.47, "neighbours_there_Å": "H 2.51, H 2.54, H 2.56, H 2.64, Si 3.16", "guest_moves_Å": 5.1, "film's_largest_move_Å": 1.0}, {"top_eV": 2.04, "neighbours_at_the_top_Å": "H 2.38, H 2.44, H 2.45, H 2.54, H 2.76, H 2.82", "next_site_eV": 1.49, "neighbours_there_Å": "H 2.24, H 2.37, H 2.37, H 2.50, H 2.55, H 2.59, H 2.61", "guest_moves_Å": 4.0, "film's_largest_move_Å": 1.0, "lesser_sites_passed": 1}, {"top_eV": 2.49, "neighbours_at_the_top_Å": "H 2.23, H 2.34, H 2.41, H 2.63, H 2.86", "next_site_eV": 2.16, "neighbours_there_Å": "H 2.27, H 2.35, H 2.37, H 2.43, H 2.44, H 2.54, H 2.56, Si 3.02", "guest_moves_Å": 4.1, "film's_largest_move_Å": 1.0, "lesser_sites_passed": 1}], "film's_bonds_changed_at_the_end": "none", "lasting_change_in_the_film_eV": 0.0}}}, "doubts": ["Some of these results are doubtful; see the notes after them."], "notes_on_the_results": {"doubts": ["In cell 1 the guest leaves the film damaged, so a lower way probably exists, which may be a collective one.", "At the highest top in cell 2, in r²SCAN, r²SCAN+rVV10, PBEsol and HSE06, a hole lies in the film, or in a new bond between its anions.", "In the single step over the highest top in cell 2, one of the film's atoms moves 1.2 Å, and the guest only 0.2 Å. That may be what frees the guest, or a lower chain may avoid it."]}, "run_times": ["further relaxations at one charge, in r²SCAN at the searches' cutoff, in our DFT code, 3 runs (145 atoms): 678 to 2,211 s each on 8 vCPUs (AMD EPYC, Intel Xeon).", "a stretch of the search for hops, in r²SCAN at the searches' cutoff, in our DFT code, 10 runs (145 atoms): 2,681 to 7,885 s each on 16 vCPUs (AMD EPYC, AMD EPYC 9755, Intel Xeon, Intel Xeon 6975P-C).", "searches for saddles and their ends with a learned potential, and not DFT, 6 runs (145 atoms): 325 to 415 s each on one shared H100.", "saddles from proposed paths, in r²SCAN at the searches' cutoff, in our DFT code, 3 runs (145 atoms): 3,299 to 9,112 s each on 8 vCPUs (AMD EPYC 9755, Intel Xeon).", "single points in r²SCAN, with the search for lower states, in our DFT code, 12 runs (144 to 145 atoms): 75 to 614 s each on 8 vCPUs (AMD EPYC 9755).", "single points in r²SCAN, then r²SCAN+rVV10, then PBEsol, with the search for lower states, in our DFT code, 9 runs (145 atoms): 60 to 526 s each on 8 vCPUs (AMD EPYC 9755).", "single points in HSE06, then DD-PBE0, with the search for lower states, in our DFT code, 9 runs (145 atoms): 13 to 38 s each on one H100.", "relaxations of the film with the guest taken out, in r²SCAN at the searches' cutoff, in our DFT code, 3 runs (144 atoms): 204 to 252 s each on 4 vCPUs (AMD EPYC 9755).", "bands that could complete a lower chain, in r²SCAN at the searches' cutoff, in our DFT code (145 atoms): 41 s on one H100."]}